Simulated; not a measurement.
{"defect": "C in place of Si", "passivant": "H", "place": "3.4 Å into the Si from interface 1, the (001) interface of Si₀.₇₅Ge₀.₂₅ under Si", "stack": "Si₀.₇₅Ge₀.₂₅ on Si(001)", "series": ["H beside an impurity on one Si site of Si (at Si145) in a stack of Si₀.₇₅Ge₀.₂₅ on Si(001), by the impurity"], "model": "The clean cell has 240 atoms and is 12.2 × 12.2 Å in the plane. It repeats 17 Å of Si₀.₇₅Ge₀.₂₅ and 16 Å of Si, with no vacuum. The cell is a coherent (001) superlattice of 17 Å of Si₀.₇₅Ge₀.₂₅ and 16 Å of Si, with Si's r²SCAN lattice constant in the plane (a = 5.444 Å). The Si₀.₇₅Ge₀.₂₅ is compressed by 0.9%. The alloy is quasi-random, with nearly its mean composition in each plane, and its band edges are those of a small cell that was chosen to match larger random ones'. It was built from the ideal lattices, and r²SCAN relaxed its atoms and, with the alloy ordered, its period.", "method": "Plane-wave PAW DFT in our DFT code, with waves that fade out about a cutoff of 510 eV and end at 561, the one k-point (¼, ¼, ¼) and 0.01 eV of Gaussian smearing. The meta-GGA r²SCAN and the screened hybrid HSE06 each relaxed all the atoms, at a fixed lattice. The learned potential PET-MAD, which knows no charge, relaxed 46 starts of the bare defect and 74 with the passivant, and proposed their forms. Rough neutral single points, and then the relaxed states' orbitals, suggested which charges could be stable with the Fermi level between about -0.3 and 1.1 eV on HSE06's scale below. No charge past ±4 was tried, nor past ±2 in a cell that differs from the clean one only by an O atom or an added H. r²SCAN relaxed the likeliest forms, and any that were built by rule, with the charge 0, −1 or −2 when bare and +1, 0 or −1 with the passivant. In each charge that the bare defect or the passivated one held, it also relaxed any new form among the lowest two that another learned potential found from those forms and 32 or more distortions. For the bare and the passivated defect that search had two rounds, whose starts and forms are counted together, repeats included. The second had more and other distortions, and handed up to twice as many forms to r²SCAN. HSE06 relaxed the lowest of them, and further starts. Each charge's lowest state was then solved again with a free spin and a search for lower electronic states. A charge counts only if it stays at the defect, and its periodic images are removed by this study's own solution of Komsa and Pasquarello's model for layered dielectrics. The single points are only of the charges that HSE06 holds. So small a cell can't show a shallow level. A layer's band edges are calculated apart, in the same functional on a k-mesh, and lined up by the potential at its inner atoms. They are the bulk material's, and lack a thin layer's confinement, though a monolayer's are those of the lone sheet. A crystal's have r²SCAN's shift from spin–orbit coupling, which nothing else has, and a glass's lie in the tails of its bands. No energy has vibrations or temperature.", "known_errors": "Against 10 measured activation energies of H₂'s reaction with dangling bonds and of the H's loss, with zero-point terms, HSE06 was 0.35 eV off on average (16% of their size). That missed our marks, but beat predicting no change between like cases. The others' mean misses were: HISS 0.36 eV (17%), r²SCAN 0.39 eV (18%). At the Si and Ge of a channel, its barriers counted from H₂ in the gas were on average 0.33 eV too low (21%), and its energies to free an H atom 0.48 eV too high (18%). Some of the measured barriers count from H₂ dissolved in the oxide, which could move that first error by 0.1 eV (6%) either way. Those are all in Si, SiGe, SiC or SiO₂, and no other material's, passivant's or step's energy was checked. r²SCAN's anharmonic X–H stretches were on average 2.6% from 12 measured ones, some of them on free surfaces. That failed our check, as it did no better between like cases than predicting no change. Against 10 measured levels of dangling bonds at Si and SiC under SiO₂, HSE06 was 0.58 eV off on average (28% of the gap). That failed our check, as it did no better between like cases than predicting no change. On Si its +1/0 levels were on average 0.31 eV too low (28%), and its 0/−1 levels 0.13 eV too high (12%). On SiC those of a C adatom over a second-layer C, which may not be the measured centre, were 2.01 eV too high (62%). Against 46 measured levels of main-group defects in bulk crystals, placed in the middle of such stacks' channels, HSE06 gave a value for 43, and was 0.13 eV off on average (7% of the gap). That missed our marks, but beat predicting no change between like cases. Against 24 measured levels of transition metals placed likewise, HSE06 was 0.18 eV off on average (13% of the gap). That passed our check. Against 7 measured valence offsets of heterojunctions, HSE06 was 0.12 eV off on average (23% of their size). That missed our marks, but beat predicting no change between like cases. HSE06's isotropic hyperfine couplings were a median of 22% from 9 measured ones. That missed our marks, but beat predicting no change between like cases. This stack's HSE06 barrier for holes from Si₀.₇₅Ge₀.₂₅ into Si, as a mean over its interfaces, is 0.04 eV (21%) over the median of 4 laboratories' measurements. A 4×4 k-mesh moved r²SCAN's formation energies of seven defects by up to 0.03 eV (about 1%) in a stack on Si that is 12 Å wide, and a Si vacancy's by 0.18 eV (about 5%) in one of 11 Å. The search for forms had one round unless the method says two, and it can miss a lower one, above all in a glass. After one round, a harder search put some charge over 0.1 eV lower in r²SCAN in 18 of 70 random defects, by 0.55 eV on average (19% of those formation energies) and up to 1.3. After two, a third round did so in 8 of 50 others, by 0.47 eV on average (23% of those formation energies) and up to 1.0. A state with fewer than two unpaired electrons had our DFT code's light search for lower electronic states, and its standard one lowered none of 180 such states. In 139 defects, VASP's r²SCAN levels on the same structures differed by 0.02 eV on average (0.8% of the first layer's HSE06 gap). In 73 cases drawn at random, a wider search from another seed found a passivated form over 0.1 eV lower in r²SCAN for 21, by up to 3.44 eV (74% of its binding energy). In 69 cases, VASP's r²SCAN binding energy on the same structures differed by 0.03 eV on average (0.5%).", "notes": ["The lone interstitial: In HSE06's charge +1 it brings the new bonds Si188–H241 and Si199–H241. In HSE06's charge −1 it brings the new bond Si199–H241.", "Bare: Other charges were tried only in r²SCAN, which gave none that HSE06 took up. This cell can't show a shallow level.", "With the passivant: At a level outside the gap of Si₀.₇₅Ge₀.₂₅, one of the two charges would in time give its carrier to those bands. It stays at the defect here, since this thin cell's gap is wider or its own atoms hold it."], "conventions": "Edges, levels and orbitals count from each functional's own valence edge of Si₀.₇₅Ge₀.₂₅, where that layer comes nearest to the bare defect, though a lone interstitial inside that layer counts from the edge at its own place. A built-in field makes that edge vary with depth, which moves any energy that changes the charge. A binding energy is what it takes to remove the passivant, and a reaction energy is negative where passivation gives energy off. An energy at an edge or at mid-gap has the Fermi level there in Si₀.₇₅Ge₀.₂₅, and each defect in its lowest held charge. Atoms keep their numbers in the clean stack, added ones follow those, and z runs across the layers. Each near atom is at its periodic image nearest the defect, so a bond may cross the cell's edge. An IAO charge is an atom's charge in our DFT code's intrinsic atomic orbitals.", "band_edges_eV": {"HSE06": {"Si₀.₇₅Ge₀.₂₅": {"valence": 0.0, "conduction": 0.91}, "Si": {"valence": -0.26, "conduction": 0.86}}, "HISS": {"Si₀.₇₅Ge₀.₂₅": {"valence": 0.0, "conduction": 1.17}, "Si": {"valence": -0.28, "conduction": 1.12}}, "TASK": {"Si₀.₇₅Ge₀.₂₅": {"valence": 0.0, "conduction": 0.83}, "Si": {"valence": -0.25, "conduction": 0.75}}, "r²SCAN": {"Si₀.₇₅Ge₀.₂₅": {"valence": 0.0, "conduction": 0.57}, "Si": {"valence": -0.24, "conduction": 0.52}}, "G₀W₀ from HSE06, in the bulk crystal, on HSE06's scale, with no like correction to the defect's levels": {"known_error": "G₀W₀'s edges aren't shown to be better than the hybrids'. It has no vertex terms or vibrations, its gap of Si is 1.41 eV, or 26% over the 1.12 measured at room temperature, and a start from r²SCAN made seven crystals' gaps 6 to 15% narrower.", "Si₀.₇₅Ge₀.₂₅": {"valence": -0.55, "conduction": 0.62}, "Si": {"valence": -0.81, "conduction": 0.6}}}, "binding_energy_eV": {"against a free H atom": {"with both in charge 0": {"HSE06": 1.65, "HISS": 1.76, "r²SCAN": 1.76}, "at the valence edge": {"HSE06": 1.65, "HISS": 1.8, "r²SCAN": 1.76}, "at mid-gap": {"HSE06": 1.65, "HISS": 1.76, "r²SCAN": 1.76}, "at the conduction edge": {"HSE06": 1.76, "HISS": 1.84, "r²SCAN": 1.8}}, "against interstitial H, as found at one place 6.8 Å into the Si": {"at the valence edge, where HSE06 gives that the charge +1": {"HSE06": 0.52, "r²SCAN": 0.75}, "at mid-gap, where HSE06 gives that the charge +1": {"HSE06": 0.97, "r²SCAN": 1.04}, "at the conduction edge, where HSE06 gives that the charge −1": {"HSE06": 0.75, "r²SCAN": 0.82}}}, "reaction_energy_at_mid-gap_eV": {"exchanging atoms with H₂ molecules": {"HSE06": 0.61, "HISS": 0.51, "r²SCAN": 0.57}}, "effect on the gap of Si₀.₇₅Ge₀.₂₅": {"bare, it is neutral across the gap; with the passivant, it has a deep level in the gap": ["HSE06", "HISS", "TASK", "r²SCAN"]}, "lowest_held_charges_as_the_Fermi_level_rises_through_that_gap": {"bare": {"HSE06": ["0"], "HISS": ["0"], "TASK": ["0"], "r²SCAN": ["0"]}, "passivated": {"HSE06": ["0", "−1"], "HISS": ["+1", "0", "−1"], "TASK": ["0", "−1"], "r²SCAN": ["0", "−1"]}}, "charge_transition_levels_eV": {"bare": "No deep level was found.", "passivated": {"+1/0": {"HSE06": -0.04, "HISS": 0.05, "TASK": -0.24, "r²SCAN": -0.25}, "0/−1": {"HSE06": 0.8, "HISS": 1.09, "TASK": 0.65, "r²SCAN": 0.53}}}, "agreement_of_the_functionals": {"spread_of_the_binding_energy_at_mid-gap": "0.11 eV, or 7% of HSE06's binding energy", "all_give_the_reaction_with_the_elements_one_sign": true}, "bare_at_mid-gap_in_HSE06": [{"charge": "0", "net_spin_moment_mu_B": 0, "atoms": [{"atom": "C241", "bonds_angstrom": {"Si135": 2.007, "Si160": 2.007, "Si155": 2.008, "Si140": 2.008}, "bond_angles_degrees": [109.2, 109.3, 109.4, 109.5, 109.5, 109.9], "iao_charge": -0.81}], "new_bonds_angstrom": {"Si135–C241": 2.01, "Si140–C241": 2.01, "Si155–C241": 2.01, "Si160–C241": 2.01}, "largest_move_of_a_host_atom_angstrom": {"within 5 Å": 0.35, "beyond": 0.09}, "included_correction_for_periodic_images_eV": 0.0}], "passivated_in_HSE06": [{"charge": "+1", "net_spin_moment_mu_B": 0, "atoms": [{"atom": "C241", "bonds_angstrom": {"H242": 1.112, "Si135": 1.975, "Si160": 1.979, "Si155": 1.98}, "bond_angles_degrees": [103.1, 103.1, 103.4, 114.9, 114.9, 115.0], "iao_charge": -0.79}, {"atom": "H242", "bonds_angstrom": {"C241": 1.112}, "iao_charge": 0.14}], "new_bonds_angstrom": {"Si135–C241": 1.97, "Si155–C241": 1.98, "Si160–C241": 1.98, "C241–H242": 1.11}, "largest_move_of_a_host_atom_angstrom": {"within 5 Å": 0.58, "beyond": 0.1}, "localised_orbitals": [{"eV": 0.09, "spin": "both", "filling": 0.0, "share_on_the_near_atoms": 0.6, "largest_shares": {"Si140": 0.3, "H242": 0.09}}], "included_correction_for_periodic_images_eV": 0.06}, {"charge": "0", "net_spin_moment_mu_B": 1, "atoms": [{"atom": "C241", "bonds_angstrom": {"H242": 1.116, "Si135": 1.962, "Si160": 1.963, "Si155": 1.965}, "bond_angles_degrees": [101.8, 101.9, 101.9, 115.8, 115.8, 116.0], "iao_charge": -0.82}, {"atom": "H242", "bonds_angstrom": {"C241": 1.116}, "iao_charge": 0.15}, {"atom": "Si140", "bonds_angstrom": {"Si150": 2.304, "Si130": 2.306, "Si125": 2.311}, "bond_angles_degrees": [115.9, 116.7, 118.1], "iao_charge": -0.06, "iao_charge_in_the_clean_stack": 0.0}], "new_bonds_angstrom": {"Si135–C241": 1.96, "Si155–C241": 1.96, "Si160–C241": 1.96, "C241–H242": 1.12}, "largest_move_of_a_host_atom_angstrom": {"within 5 Å": 0.45, "beyond": 0.1}, "hirshfeld_spins": {"Si140": 0.44, "C241": 0.07}, "hyperfine_couplings_MHz": [{"atom": "Si140", "isotope": "Si-29", "isotropic": -130.4, "principal_values": [-262.8, -64.2, -64.1]}, {"atom": "C241", "isotope": "C-13", "isotropic": 77.5, "principal_values": [69.9, 69.9, 92.7]}, {"atom": "H242", "isotope": "H-1", "isotropic": -27.4, "principal_values": [-45.8, -45.8, 9.6]}, {"atom": "Si130", "isotope": "Si-29", "isotropic": 15.2, "principal_values": [14.2, 14.4, 16.9]}], "included_correction_for_periodic_images_eV": 0.0, "near_atoms_angstrom": {"H242": [0.43, 0.14, -0.32], "C241": [-0.43, -0.14, 0.32], "Si135": [-1.79, -0.6, -1.02], "Si160": [0.3, -1.65, 1.34], "Si155": [-0.75, 1.51, 1.34], "Si140": [2.09, 0.72, -1.56], "Si170": [2.23, -1.2, 2.7], "Si128": [-2.44, 1.15, -2.55], "Si165": [1.06, 2.32, 2.7], "Si149": [1.07, -3.55, 0.07], "Si148": [-1.27, 3.49, 0.07], "Si124": [-1.29, -2.4, -2.53], "Si150": [3.64, 1.24, 0.07], "Si130": [2.46, -1.26, -2.69], "Si125": [1.17, 2.49, -2.73], "Si147": [-3.75, -1.26, 0.11], "Si168": [-2.56, 1.15, 2.79], "Si164": [-1.36, -2.47, 2.79], "Si152": [4.13, -0.62, 1.42]}}, {"charge": "−1", "net_spin_moment_mu_B": 0, "atoms": [{"atom": "C241", "bonds_angstrom": {"H242": 1.13, "Si160": 1.943, "Si135": 1.944, "Si155": 1.945}, "bond_angles_degrees": [99.7, 99.9, 99.9, 117.0, 117.0, 117.5], "iao_charge": -0.87}, {"atom": "H242", "bonds_angstrom": {"C241": 1.13}, "iao_charge": 0.16}], "new_bonds_angstrom": {"Si135–C241": 1.94, "Si155–C241": 1.94, "Si160–C241": 1.94, "C241–H242": 1.13}, "largest_move_of_a_host_atom_angstrom": {"within 5 Å": 0.32, "beyond": 0.12}, "localised_orbitals": [{"eV": 0.6, "spin": "both", "filling": 1.0, "share_on_the_near_atoms": 0.64, "largest_shares": {"Si140": 0.28, "H242": 0.11, "C241": 0.06}}], "included_correction_for_periodic_images_eV": 0.03}], "hydrogen's_vibrations_in_r²SCAN": {"charge": "0", "stretches_with_only_that_bond's_atoms_moving_per_cm": [{"bond": "C241–H242", "length_angstrom": 1.122, "with_H": {"harmonic": 2547, "anharmonic_fundamental": 2171}, "with_D": {"harmonic": 1870, "anharmonic_fundamental": 1679}}], "harmonic_modes_of_its_H_with_all_other_atoms_held_per_cm": [911, 914, 2456], "their_zero_point_energy_eV": {"H": 0.265, "D": 0.188}}, "higher_forms_with_the_passivant": {"charge +1": {"r²SCAN": [{"eV_higher": 0.03, "net_spin_moment_mu_B": 0, "new_bonds_angstrom": {"Si135–C241": 1.98, "Si140–C241": 1.99, "Si155–C241": 1.98, "C241–H242": 1.12}}, {"eV_higher": 0.3, "net_spin_moment_mu_B": 0, "new_bonds_angstrom": {"Si135–C241": 2.02, "Si140–C241": 2.03, "Si155–C241": 2.03, "Si160–C241": 1.94, "Si160–H242": 1.6, "Si170–H242": 1.62}, "broken_bonds_angstrom": {"Si160–Si170": 3.2}}, {"eV_higher": 0.6, "net_spin_moment_mu_B": 0, "new_bonds_angstrom": {"Si140–C241": 1.97, "Si155–C241": 1.98, "Si160–C241": 1.98, "C241–H242": 1.1}}]}, "charge 0": {"r²SCAN": [{"eV_higher": 0.56, "net_spin_moment_mu_B": 1, "new_bonds_angstrom": {"Si140–C241": 1.97, "Si155–C241": 1.97, "Si160–C241": 1.97, "C241–H242": 1.1}}, {"eV_higher": 1.09, "net_spin_moment_mu_B": 1, "new_bonds_angstrom": {"Si135–C241": 1.98, "Si140–C241": 2.01, "Si155–C241": 1.98, "Si160–C241": 2.02, "Si160–H242": 1.61}}]}, "charge −1": {"r²SCAN": [{"eV_higher": 0.29, "net_spin_moment_mu_B": 0, "new_bonds_angstrom": {"Si135–C241": 1.87, "Si140–H242": 1.51, "Si155–C241": 1.87, "Si160–C241": 1.87}}]}}, "run_times": ["r²SCAN relaxation in our DFT code, 22 runs (240 to 241 atoms): 38 to 310 s each on 16 vCPUs (AMD EPYC, Intel Xeon).", "search of the defect's forms with the learned potential PET-MAD, 6 runs (240 to 241 atoms): 156 to 486 s each on 16 vCPUs (AMD EPYC, Intel Xeon).", "r²SCAN single point with a search for lower states in our DFT code, 4 runs (240 to 241 atoms): 111 to 173 s each on 16 vCPUs (AMD EPYC).", "r²SCAN rough single points on the proposed forms in our DFT code, 17 runs (240 to 241 atoms): 44 to 302 s each on 16 vCPUs (AMD EPYC, AMD EPYC 9755, Intel Xeon, Intel Xeon 6975P-C).", "r²SCAN relaxation in our DFT code, 35 runs (240 to 241 atoms): 9 to 29 s each on one H100.", "relaxations with a learned potential, and not DFT, 14 runs (240 to 241 atoms): 4 to 16 s each on one shared H100.", "r²SCAN single point with a search for lower states in our DFT code, 4 runs (240 to 241 atoms): 14 to 26 s each on one H100.", "HSE06 relaxation in our DFT code (240 atoms): 15 s on one H200.", "HSE06 single point with a search for lower states in our DFT code, 4 runs (240 to 241 atoms): 35 to 42 s each on one H200.", "HSE06 relaxation in our DFT code, 4 runs (240 to 241 atoms): 14 to 33 s each on one H100.", "HSE06 single point with a search for lower states in our DFT code, 4 runs (240 to 241 atoms): 37 to 48 s each on one H100.", "HISS single point with a search for lower states in our DFT code, 4 runs (240 to 241 atoms): 53 to 75 s each on one H100.", "HISS single point with a search for lower states in our DFT code (240 atoms): 59 s on one H200.", "TASK single point with a search for lower states in our DFT code, 4 runs (240 to 241 atoms): 15 to 19 s each on one H100.", "TASK single point with a search for lower states in our DFT code (240 atoms): 140 s on 16 vCPUs (AMD EPYC).", "r²SCAN displacements of hydrogen in our DFT code (241 atoms): 1,897 s on 16 vCPUs (AMD EPYC 9755).", "HSE06 relaxation in our DFT code, 2 runs (241 atoms): 200 to 261 s each on 16 vCPUs (AMD EPYC).", "HSE06 relaxation in our DFT code, 2 runs (241 atoms): 373 to 400 s each on 32 vCPUs (AMD EPYC)."]}